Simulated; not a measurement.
{"formula": "AgNiSe3", "space_group": "C2/m", "property": "Bader charges", "method": {"name": "r²SCAN, with Bader's analysis of the density", "program": "our DFT code", "known_error": "In our tests on over 100 crystals, our DFT code's and VASP's mean charges of an element differed by 0.01 e in the median, and by about 0.3 e at most, in perchlorates, where our DFT code's match a calculation with all the electrons."}, "notes": ["Sites are numbered by element in the order of the structure's list, and are given only where an element's atoms differ by 0.05 e or more.", "A Bader charge is not an oxidation state: in a salt it's usually smaller, and in an alloy it also counts how the atoms share the space.", "Our own script averages the atoms' charges, and gives any maximum of the density on a bond between two like atoms of a non-metal or metalloid to those atoms.", "Electrons between the atoms, as in an electride, count as an atom's unless the density has a maximum there."], "caution": "The crystal's structure or ground state is in some doubt; see the notes after the results.", "values": {"mean_charges_e": {"Ag": 0.33, "Ni": 0.54, "Se": -0.29}, "charges_of_unlike_sites_e": {"Se1": -0.33, "Se2": -0.27}, "mean_basin_volumes_Å3": {"Ag": 19.9, "Ni": 11.3, "Se": 23.4}}, "structure": {"cell": {"a": 6.822, "b": 11.795, "c": 5.736, "beta": 118.62}, "sites": [["Ag", "4i", 0.1238, 0, 0.289], ["Ni", "4g", 0, 0.3325, 0], ["Se", "4i", 0.4886, 0, 0.2274], ["Se", "8j", 0.0846, 0.1938, 0.7441]], "relaxed_in": "r²SCAN", "starting_structure": "a calculated one from the Alexandria database"}, "ground_state": {"method": "r²SCAN", "program": "our DFT code", "energy_above_hull_meV_per_atom": 57, "magnetic_order": "antiferromagnetic"}, "notes_on_the_results": {"notes": ["The remaining notes are on the crystal's structure and ground state.", "Only some starts reach its moments, and DFT often gives such a metal moments that the real one lacks, so this one's may not be real.", "The ground state's bands, in r²SCAN, touch or overlap only slightly, and that functional can close a real gap."]}, "run_times": {"this_property": ["Our DFT code, r²SCAN single point with Bader charges (20 atoms, 240 k-points, spin-polarised): 3.0 min on 16 vCPUs (AMD EPYC)."]}}